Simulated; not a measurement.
{"subject": "Segregation of Bi to the coincidence interface of Cu(111) with Al-terminated wurtzite AlN(0001)", "series": ["Guests at the coincidence interface of Cu(111) with Al-terminated wurtzite AlN(0001), in which the guest changes", "Bi at the interfaces of Cu (fcc), in which the other material or the faces that meet changes"], "method": "Plane-wave PAW r²SCAN, at a cutoff of 510 eV, with no spin–orbit coupling, zero-point energy or entropy. The periodic cell has 163 sites and one guest for every 0.72 nm² of the interface, 9.1 Å from its images. Its size is fixed, and its second interface, whose atoms are held, is 14.5 Å away across the Cu. The learned potential PET-MAD proposed forms at the interface from 25 starts. r²SCAN relaxed 7 of those forms, mostly the likeliest to be lowest. The perfect crystal, in a cell of 108 sites, was searched likewise. The starts had the guest both on sites and in holes, and an atom that it replaces goes to the perfect crystal. A guest beside a vacancy wasn't tried, and a large one may lie lower there. Nor was it tried on the sites of the AlN or inside that, where it may lie lower. Relaxations ran to 0.015 eV/Å, looser than the program's default, on 6 k-points with a Gaussian smearing of 0.25 eV. Each energy is a single point on 34 k-points, at a smearing of 0.15 eV, with a search for lower electronic states, extrapolated to no smearing. In those the program solves a few k-points and interpolates to the rest, which isn't its default, and the search's trials take a coarser mesh. The other cells' meshes are about as dense. The other methods are such single points on r²SCAN's lowest structures, scaled to their own volume of Cu: PBEsol (480 eV, lengths × 0.9964) and RPBE (480 eV, lengths × 1.0269). Neighbours are an element's atoms up to 1.25 times as far as its nearest. A Bader charge is left out where the program warned that the basins are ill-defined. A segregation energy is a form's energy less that of the guest's lowest form in the perfect crystal, so a negative one means that the interface binds it. Whether the guest would dissolve or precipitate isn't tested.", "known_errors": "In our tests on 6 cases at interfaces, twice the area moved the lowest segregation energy by 0.04 eV on average (8% of the mean size, and at most 0.11 eV), and the change in the work of separation by 0.07 eV on average (8% of the mean size, and at most 0.18 eV). Harder searches on other potentials found a form over 0.05 eV lower, in the bulk or at the interface, in none of 20 random cases, and on the faces in 4 of 20. None of those tests had a compound wire or SiO2. ", "lab_check": "Too few measurements could be compared to pass or fail our segregation energies at interfaces. Against the only one, a loosely measured enthalpy at Al's interface with Al₂O₃, r²SCAN bound the guest too weakly, by 57% of the measured size.", "clean_interface": {"method": "r²SCAN", "surface_cells_of_wire_and_partner": [13, 9], "angle_between_their_shortest_lattice_vectors_deg": 13.9, "wire_strain_percent": 0, "partner_principal_strains_percent": [-2.2, -2.2], "wire_thickness_A": 14.5, "partner_thickness_A": 10.4, "wire_atoms_in_a_full_layer": 13, "wire_atoms_added_at_the_interface": 0, "wires_outer_layers": [{"atoms": 13, "spacing_from_the_partners_first_layer_A": 2.35}], "pairs_across_the_interface": {"Cu-Al": {"shortest_A": 2.49, "within_3.04_A": {"pairs_per_nm2": 26.4, "mean_A": 2.69}}, "Cu-N": {"shortest_A": 2.97}}, "work_of_separation_J_m2": 3.15, "work_of_parting_one_layer_within_the_wire_J_m2": 2.78, "found_by": "learned potentials' searches over translations and the number of the wire's atoms, with the lowest forms relaxed in r²SCAN. The orientation and termination were chosen, and the interface was kept sharp."}, "in_the_perfect_crystal": [{"form": "in place of Cu", "r²SCAN": {"site_without_the_guest": {"neighbours": "12 Cu at a mean 2.53 Å", "Voronoi_volume_A3": 11.4}, "guest_to_neighbours_A": {"Cu": [2.67, 2.67, 2.67, 2.67, 2.67, 2.67, 2.67, 2.67, 2.67, 2.67, 2.67, 2.67]}, "guest_Voronoi_volume_A3": 13.4, "largest_move_of_the_host_A": 0.14, "guest_Bader_charge_e": 0.14}}], "at_the_interface": [{"form": "in place of Cu, 1.3 Å from the plane", "such_places_per_nm2": 1.39, "r²SCAN": {"site_without_the_guest": {"neighbours": "9 Cu at a mean 2.51 Å and 1 Al at a mean 2.49 Å", "Voronoi_volume_A3": 12.3}, "guest_to_neighbours_A": {"Cu": [2.66, 2.66, 2.66, 2.67, 2.67, 2.67, 2.72, 2.72, 2.72], "Al": [2.72], "N": [3.48, 3.49, 3.49]}, "guest_Voronoi_volume_A3": 15.4, "largest_move_of_the_host_A": 0.42, "guest_Bader_charge_e": -0.21, "segregation_energy_eV": -0.9}}, {"form": "in place of Cu, 1.2 Å from the plane", "such_places_per_nm2": 4.17, "r²SCAN": {"site_without_the_guest": {"neighbours": "9 Cu at a mean 2.53 Å, 1 Al at a mean 2.55 Å and 4 N at a mean 3.72 Å", "Voronoi_volume_A3": 12.7}, "guest_to_neighbours_A": {"Cu": [2.65, 2.65, 2.67, 2.68, 2.68, 2.68, 2.69, 2.71, 2.73], "Al": [2.74, 3.37], "N": [3.32, 3.45, 3.85, 4.1]}, "guest_Voronoi_volume_A3": 15.2, "largest_move_of_the_host_A": 0.38, "guest_Bader_charge_e": -0.24, "segregation_energy_eV": -0.74}}, {"form": "in place of Cu, 1.2 Å from the plane", "such_places_per_nm2": 4.17, "r²SCAN": {"site_without_the_guest": {"neighbours": "9 Cu at a mean 2.53 Å, 1 Al at a mean 2.54 Å and 3 N at a mean 3.60 Å", "Voronoi_volume_A3": 12.6}, "guest_to_neighbours_A": {"Cu": [2.65, 2.66, 2.67, 2.67, 2.67, 2.68, 2.68, 2.72, 2.73], "Al": [2.73], "N": [3.26, 3.59, 3.73]}, "guest_Voronoi_volume_A3": 15.2, "largest_move_of_the_host_A": 0.39, "guest_Bader_charge_e": -0.23, "segregation_energy_eV": -0.71}}, {"form": "in place of Cu, 1.1 Å from the plane (the roomiest site)", "such_places_per_nm2": 4.17, "r²SCAN": {"site_without_the_guest": {"neighbours": "9 Cu at a mean 2.55 Å, 3 Al at a mean 2.93 Å and 3 N at a mean 3.48 Å", "Voronoi_volume_A3": 12.8}, "guest_to_neighbours_A": {"Cu": [2.65, 2.66, 2.67, 2.68, 2.68, 2.68, 2.7, 2.7, 2.71], "Al": [2.89, 3.0, 3.24], "N": [3.29, 3.54, 3.65]}, "guest_Voronoi_volume_A3": 14.9, "largest_move_of_the_host_A": 0.19, "segregation_energy_eV": -0.59}}, {"form": "in place of Cu, 1.1 Å from the plane", "such_places_per_nm2": 4.17, "r²SCAN": {"site_without_the_guest": {"neighbours": "9 Cu at a mean 2.55 Å, 3 Al at a mean 2.90 Å and 1 N at a mean 2.97 Å", "Voronoi_volume_A3": 12.8}, "guest_to_neighbours_A": {"Cu": [2.66, 2.66, 2.67, 2.67, 2.67, 2.68, 2.69, 2.7, 2.72], "Al": [2.87, 3.03, 3.42], "N": [3.11, 3.82]}, "guest_Voronoi_volume_A3": 14.9, "largest_move_of_the_host_A": 0.33, "guest_Bader_charge_e": -0.28, "segregation_energy_eV": -0.47}}, {"form": "in place of Cu, 3.2 Å from the plane", "such_places_per_nm2": 1.39, "r²SCAN": {"site_without_the_guest": {"neighbours": "12 Cu at a mean 2.55 Å", "Voronoi_volume_A3": 11.7}, "guest_to_neighbours_A": {"Cu": [2.64, 2.64, 2.65, 2.65, 2.65, 2.65, 2.72, 2.73, 2.73, 2.75, 2.75, 2.75]}, "guest_Voronoi_volume_A3": 13.8, "largest_move_of_the_host_A": 0.23, "guest_Bader_charge_e": 0.15, "segregation_energy_eV": -0.25}}, {"form": "in place of Cu, 3.3 Å from the plane (the tightest site)", "such_places_per_nm2": 4.17, "r²SCAN": {"site_without_the_guest": {"neighbours": "12 Cu at a mean 2.52 Å", "Voronoi_volume_A3": 11.4}, "guest_to_neighbours_A": {"Cu": [2.64, 2.64, 2.65, 2.65, 2.66, 2.66, 2.66, 2.66, 2.67, 2.68, 2.68, 2.72]}, "guest_Voronoi_volume_A3": 13.3, "largest_move_of_the_host_A": 0.24, "guest_Bader_charge_e": 0.12, "segregation_energy_eV": 0.08}}], "lowest_form": {"segregation_energy_eV": {"r²SCAN": -0.9, "PBEsol": -0.76, "RPBE": -0.77}, "agreement": "The methods agree on the sign. In r²SCAN, PBEsol and RPBE the interface binds the guest. They span 0.14 eV, or 16% of the largest."}, "cohesion": {"method": "The cell is parted between its two materials by 13 Å of vacuum, with a dipole correction, and relaxed. The change in the work of separation is the guest's energy on the faces less that in its lowest form at the interface (Rice and Wang's measure), so a positive one strengthens it and a negative one embrittles it. This is ideal brittle parting, with no plasticity, and it matters only as far as the guest gathers there. r²SCAN relaxed 5 of the potential's forms on the faces. The two materials stay joined at the cell's second interface.", "lab_check": "This sort missed its lab check, of the sign of a guest's effect on adhesion. With the guest in the lowest form that counted on either face, r²SCAN (in some cases r²SCAN+rVV10) had the right sign in 12 of 13 cases where it lowers a measured adhesion, and in 6 of 11 where it raises one (3 of 11 before we found values on oxides' faces unsound, and stopped counting them). With the guest kept on the wire's face those were 9 of 13 and 9 of 11. Most of the measurements are loose, and a bare face can be far more reactive than a real one.", "doubts": ["Some of these results are doubtful; see the notes after them."], "with_the_guest_on_the_face_of_the_wire": {"form": "in place of Cu, 1.0 Å beyond the outermost plane of the face of Cu", "r²SCAN": {"site_without_the_guest": {"neighbours": "9 Cu at a mean 2.52 Å"}, "guest_off_that_site_A": 1.01, "guest_to_neighbours_A": {"Cu": [2.75, 2.75, 2.75, 2.75, 2.75, 2.75, 3.35, 3.35, 3.35]}, "largest_move_of_the_host_A": 0.06, "guest_Bader_charge_e": 0.07, "change_in_work_function_eV": -0.29, "segregation_energy_eV": -2.78}, "change_in_work_of_separation_eV_per_guest": {"r²SCAN": -1.88, "PBEsol": -1.85, "RPBE": -1.45}, "at_this_coverage": {"r²SCAN": {"J_m2": -0.42, "percent_of_the_clean_work": -13.3}}, "agreement": "The methods agree on the sign. In r²SCAN, PBEsol and RPBE it lowers the work of this parting, which isn't the easiest. They span 0.43 eV, or 23% of the largest."}, "with_the_guest_on_the_face_of_the_other_material": {"form": "added, 2.3 Å beyond the outermost plane of the face of AlN", "r²SCAN": {"guest_to_neighbours_A": {"Al": [2.81, 2.82, 2.84], "N": [3.23]}, "largest_move_of_the_host_A": 0.36, "guest_Bader_charge_e": -1.37, "change_in_work_function_eV": -0.21, "segregation_energy_eV": -4.09}, "change_in_work_of_separation_eV_per_guest": {"r²SCAN": -3.2, "PBEsol": -3.16, "RPBE": -3.03}, "at_this_coverage": {"r²SCAN": {"J_m2": -0.71, "percent_of_the_clean_work": -22.6}}, "agreement": "The methods agree on the sign. In r²SCAN, PBEsol and RPBE it lowers the work of separation of the interface. They span 0.17 eV, or 5% of the largest."}, "notes_on_the_results": {"doubts": ["In r²SCAN, PBEsol and RPBE, on the faces, the cell without the guest is magnetic, and the guest can change its moments.", "The clean Cu parts more easily within itself, so this isn't where the joint would break, and its own atoms may also gain by staying on the other face."]}}, "structure": {"about": "The lowest form at the interface, relaxed in r²SCAN, in Å, from the guest outwards. The interface is normal to z.", "cell": [[8.849, 2.19, 0.0], [-6.321, 6.569, 0.0], [0.0, 0.0, 24.834]], "atoms": "Bi 0.00 0.00 0.00; Cu 1.32 -2.30 -0.16; Cu -2.65 0.00 -0.16; Cu 1.32 2.30 -0.16; Cu -1.33 -2.31 -0.15; Cu -1.34 2.31 -0.16; Cu 2.67 0.00 -0.15; Cu 1.31 0.75 -2.26; Al 0.01 0.01 2.72; Cu -1.30 0.76 -2.26; Cu -0.01 -1.50 -2.26; N -1.29 -1.24 2.98; N 1.74 -0.48 2.98; N -0.44 1.76 2.98; Cu 2.54 -1.46 -2.20; Cu -0.01 2.93 -2.21; Cu -2.54 -1.47 -2.21; Al -2.95 -0.73 2.28; Al 2.13 -2.17 2.28; Al -0.84 -2.93 2.27; Al 0.84 2.95 2.28; Al -2.12 2.22 2.27; Al 2.98 0.75 2.27; Cu 3.78 -2.17 0.02; Cu -3.80 2.18 -0.05; Cu 1.25 -3.67 -2.22; Cu 2.55 2.92 -2.22; Cu -3.81 0.75 -2.22; Cu 3.83 0.75 -2.20; Cu -2.57 2.94 -2.20; Cu -1.27 -3.69 -2.20; Cu 1.26 -0.73 -4.28; Cu -1.27 -0.73 -4.28; Cu 0.00 1.46 -4.28; N 0.85 -3.39 2.93; N -3.36 0.98 2.93; N 2.53 2.45 2.93; Cu -5.06 0.01 -0.05; Cu 5.08 0.00 0.02; Cu -0.01 -2.93 -4.27; Cu 2.55 1.46 -4.27; Cu -2.53 1.48 -4.27; Al -1.29 -1.23 4.89; Al 1.73 -0.48 4.89; Al -0.43 1.76 4.89; N 0.01 0.01 5.40; N 3.80 -2.66 2.95; N 4.65 0.25 2.95; Cu 5.06 -1.46 -2.10; Al -5.05 1.47 2.25; Cu 3.80 -0.73 -4.23; Cu -2.53 -2.93 -4.23; Cu -1.27 3.66 -4.23; Cu 2.51 -2.91 -4.26; Al 5.06 -1.45 2.29; Cu 1.27 3.63 -4.26; Cu -3.78 -0.72 -4.26; Al 0.85 -3.39 4.83; Al -3.37 0.99 4.83; Al 2.54 2.45 4.83; N -0.83 -2.92 5.47; N -2.96 -0.71 5.47; N 2.11 -2.19 5.47; N -2.12 2.21 5.47; N 2.97 0.76 5.47; N 0.86 2.94 5.47; Cu 0.00 0.01 -6.34; Cu -6.31 2.19 -0.05; Cu 6.31 -2.21 0.02; Al 3.80 -2.66 4.85; Al 4.64 0.26 4.85; Cu -5.06 1.46 -4.28; Cu -1.27 -2.18 -6.32; Cu 2.53 0.00 -6.32; Cu 1.26 -2.18 -6.33; Cu -1.26 2.20 -6.32; Cu -2.52 0.02 -6.33; Cu 1.27 2.19 -6.33; Al 0.01 0.02 7.34; N -5.05 1.48 5.45; N 5.06 -1.44 5.46; N 6.74 -1.94 2.95; Cu 3.79 -2.18 -6.30; Cu -3.79 2.20 -6.32; Al -0.84 -2.91 7.37; Al -2.95 -0.71 7.37; Al 2.11 -2.18 7.37; Al -2.11 2.21 7.37; Al 2.96 0.75 7.37; Al 0.86 2.94 7.37; Cu 5.06 0.01 -6.30; Cu -5.05 0.01 -6.32; N -1.26 -1.20 7.94; N 1.69 -0.47 7.94; N -0.42 1.72 7.94; Cu 0.00 -1.45 -8.39; Cu -1.26 0.74 -8.39; Cu 1.27 0.74 -8.39; Al 6.75 -1.93 4.85; N 0.85 -3.40 7.98; N -3.37 0.99 7.98; N 2.54 2.45 7.98; Cu -2.53 -1.44 -8.36; Cu 2.53 -1.46 -8.36; Cu 0.01 2.93 -8.37; Al -5.05 1.48 7.35; Al 5.06 -1.44 7.36; Cu 6.32 -2.19 -6.30; Cu -6.32 2.20 -6.32; Cu -1.25 -3.64 -8.36; Cu 3.79 0.74 -8.36; Cu -2.53 2.92 -8.36; Cu 1.27 -3.64 -8.37; Cu -3.79 0.74 -8.37; Cu 2.53 2.93 -8.37; N 3.80 -2.65 7.98; N 4.64 0.25 7.98; Cu 5.06 -1.45 -8.34; Al -1.26 -1.20 9.85; Al 1.69 -0.47 9.85; Al -0.41 1.72 9.85; N 0.01 0.02 10.38; Al 0.85 -3.39 9.87; Al -3.36 0.99 9.87; Al 2.53 2.45 9.87; Cu -1.25 -0.73 -10.47; Cu 1.28 -0.70 -10.47; Cu -0.02 1.48 -10.47; N 6.74 -1.93 7.98; Cu 0.05 -2.90 -10.44; Cu -2.54 1.43 -10.44; Cu 2.50 1.51 -10.44; N -2.94 -0.71 10.45; N 2.11 -2.17 10.45; N -0.84 -2.90 10.46; N 0.85 2.94 10.45; N -2.10 2.21 10.46; N 2.95 0.74 10.46; Al 3.80 -2.66 9.87; Al 4.64 0.26 9.87; Cu -2.50 -2.90 -10.39; Cu 3.78 -0.70 -10.39; Cu -1.27 3.64 -10.39; Cu -3.81 -0.72 -10.42; Cu 2.55 -2.92 -10.42; Cu 1.27 3.68 -10.42; Cu -5.05 1.47 -10.42; N -5.05 1.48 10.54; N 5.06 -1.44 10.56; Al 6.75 -1.93 9.87; Cu 0.01 0.02 12.34; Cu 1.40 -2.11 12.34; Cu -2.54 -0.13 12.34; Cu 1.15 2.29 12.34; Cu -1.16 -2.30 12.36; Cu 2.60 0.17 12.36; Cu -1.42 2.19 12.36; Cu -3.83 2.19 12.36; Cu 3.81 -2.10 -12.40; Cu -5.04 0.06 12.36; Cu 5.12 -0.03 -12.40; Cu -6.28 2.18 12.36; Cu 6.25 -2.20 -12.40"}, "run_times": ["relaxations with the learned potential PET-MAD, which propose the guest's sites, 3 runs (108 to 163 atoms): 131 to 464 s each on 16 vCPUs (AMD EPYC, Intel Xeon).", "r²SCAN relaxation, 13 runs (108 to 163 atoms): 95 to 813 s each on 8 vCPUs (AMD EPYC, Intel Xeon).", "r²SCAN single point, with a search for lower electronic states, in the DFT code (108 atoms): 36 s on one H200.", "r²SCAN single point, with a search for lower electronic states, in the DFT code, 9 runs (108 to 163 atoms): 788 to 2,065 s each on 16 vCPUs (AMD EPYC, AMD EPYC 9755, Intel Xeon).", "PBEsol stresses of the perfect crystal, for its lattice, in the DFT code (1 atoms): 4 s on 16 vCPUs (AMD EPYC).", "PBEsol single point, with a search for lower electronic states, in the DFT code, 3 runs (108 to 163 atoms): 527 to 1,280 s each on 16 vCPUs (AMD EPYC, Intel Xeon).", "PBEsol single point, with a search for lower electronic states, in the DFT code (108 atoms): 22 s on one H200.", "RPBE stresses of the perfect crystal, for its lattice, in the DFT code (1 atoms): 5 s on 16 vCPUs (AMD EPYC).", "RPBE single point, with a search for lower electronic states, in the DFT code, 3 runs (108 to 163 atoms): 251 to 854 s each on 16 vCPUs (Intel Xeon).", "RPBE single point, with a search for lower electronic states, in the DFT code, 5 runs (108 to 164 atoms): 30 to 126 s each on one H100.", "r²SCAN relaxation, 2 runs (163 atoms): 31 to 36 s each on one H100.", "r²SCAN relaxation, 6 runs (163 to 164 atoms): 581 to 3,693 s each on 16 vCPUs (AMD EPYC, Intel Xeon).", "r²SCAN single point, with a search for lower electronic states, in the DFT code, 4 runs (163 to 164 atoms): 90 to 119 s each on one H100.", "PBEsol single point, with a search for lower electronic states, in the DFT code, 4 runs (163 to 164 atoms): 51 to 91 s each on one H100."]}